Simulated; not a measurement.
{"formula": "TlEuMnS3", "space_group": "P2_1/m", "property": "plasma frequency and Fermi velocity", "method": {"name": "r²SCAN", "program": "The DFT code and BoltzTraP2 26.3.1", "known_error": "In our tests on 28 metals, its plasma frequencies missed the measured ones by 13% in the median and were mostly too high, most of all in the magnets Fe and FeSn, at 1.7 and 2.6 times the measured."}, "notes": ["BoltzTraP2 interpolated the bands from 546 irreducible k-points. The sums over the Fermi surface are at 300 K, without spin–orbit coupling. The plasma frequency is Drude's, unscreened. All electrons are taken to have one mean free path λ, which isn't calculated. Correlations that make electrons heavier are left out.", "r²SCAN puts europium's filled 4f states too high, so the real crystal may be a semiconductor, with no Fermi surface.", "These are the figures of the magnetic order that is given, and can change much with that order.", "The remaining notes are on the crystal's structure and ground state.", "r²SCAN can make the volume of a compound of divalent Eu 5% too small.", "r²SCAN can give a metal moments that are too large, or that the real one lacks, and can choose the wrong order."], "caution": "Some of these results are doubtful; see the notes after them.", "values": {"plasma_frequency_eV": 0.6, "rms_fermi_velocity_1e5_m_per_s": 0.86, "resistivity_times_mean_free_path_1e-16_ohm_m2": 159, "lowest_plasma_frequency_eV": 0.19, "highest_plasma_frequency_eV": 0.96, "resistivity_times_mean_free_path_along_best_axis_1e-16_ohm_m2": 73.4, "resistivity_times_mean_free_path_along_worst_axis_1e-16_ohm_m2": 646}, "structure": {"cell": {"a": 7.14, "b": 4.49, "c": 9.299, "beta": 105.96}, "sites": [["Tl", "2e", 0.1445, 0.25, 0.1647], ["Eu", "2e", 0.7269, 0.25, 0.4256], ["Mn", "2e", 0.3844, 0.25, 0.8606], ["S", "2e", 0.0685, 0.25, 0.6777], ["S", "2e", 0.5477, 0.25, 0.6661], ["S", "2e", 0.6605, 0.25, 0.0741]], "relaxed_in": "r²SCAN", "starting_structure": "a calculated one from the Open Quantum Materials Database"}, "ground_state": {"method": "r²SCAN", "program": "dft", "energy_above_hull_meV_per_atom": 30, "magnetic_order": "antiferromagnetic"}, "notes_on_the_results": {"notes": ["The plasma frequency is 0.96 eV along b, 0.35 at 3° from [101] and 0.19 at 12° from [10−1], with a root mean square of 0.60. On their own k-mesh, these sums have 0.45 states per eV and atom at the Fermi level.", "The resistivity times λ is 73.4 × 10⁻¹⁶ Ω m² along b, 271 at 5° from [101] and 646 at 11° from [10−1], with a harmonic mean of 159.", "A plasma frequency under 0.2 eV may be mostly the k-mesh's noise.", "The remaining notes are on the crystal's structure and ground state.", "r²SCAN puts europium's filled 4f states too high, which often closes a gap. In that functional the crystal's electrons nearly fill whole bands, so the real one may well be a semiconductor."]}, "run_times": {"this_property": ["r²SCAN single point with band energies, 5 runs (12 atoms, 320 k-points, spin-polarised): from 92 s (bands at 80 k-points) to 2.5 min (bands at 546 k-points) on 16 vCPUs (Intel Xeon), summing to 9.9 min.", "BoltzTraP2, band interpolation and Boltzmann transport, 3 runs (12 atoms, 10 bands): from 3 s (80 irreducible k-points) to 3 s (546 irreducible k-points) on 4 vCPUs (AMD EPYC), summing to 9 s.", "Together these used 2.6 vCPU-hours."]}}